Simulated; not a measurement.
{"formula": "Ca3Zn3Te2O12", "space_group": "Ia-3d", "property": "refractive index and optical absorption", "method": {"name": "r²SCAN by independent particles, moved to HSE06's gap, without excitons, local fields, phonons or spin–orbit coupling", "program": "dft", "known_error": "In our tests on 54 crystals with direct gaps over 1.2 eV, it missed the refractive index measured below the gap by 3% on average, while Abbe numbers were about a quarter too high, and absorption near the edge was often only half the measured."}, "notes": ["If p, d or f levels of Te form a band edge, spin–orbit coupling mixes them, which can brighten a weak or forbidden transition, though not one that parity forbids.", "The remaining notes are on the crystal's structure and ground state.", "The gap in r²SCAN is typically 20 to 30% too narrow, by our tests."], "structure": {"cell": {"a": 12.575}, "sites": [["Ca", "24c", 0.125, 0, 0.25], ["Zn", "24d", 0.375, 0, 0.25], ["Te", "16a", 0, 0, 0], ["O", "96h", 0.0268, 0.0499, 0.6429]], "relaxed_in": "r²SCAN", "starting_structure": "a measured one from the Crystallography Open Database"}, "values": {"refractive_index_at_long_wavelengths": 1.85, "electronic_permittivity": 3.43, "refractive_index_at_589_nm": 1.88, "abbe_number": 38, "onset_of_direct_absorption_at_1_per_μm_eV": 4.48, "onset_above_band_gap_eV": 0.24, "onset_of_direct_absorption_at_10_per_μm_eV": 4.98, "direct_absorption_at_589_nm_per_μm": 0, "efficiency_of_an_ideal_solar_cell_0.5_μm_thick_by_direct_absorption_percent": 0.0}, "ground_state": {"method": "r²SCAN", "program": "dft", "energy_above_hull_meV_per_atom": 0, "magnetic_order": "none"}, "notes_on_the_results": {"notes": ["Every transition is moved up by 1.20 eV, which makes the least direct gap 4.23 eV, as in HSE06. That is also its band gap.", "The transition across r²SCAN's least direct gap, at Γ, is forbidden or nearly so: its Kane energy 2|p|²/m is under 0.01 eV. The first transition at that point whose mean Kane energy is 1 eV or more lies 0.25 eV higher.", "Up to 11 eV, the mean ε₂, smoothed by 0.1 eV, has peaks of 1.8 at 6.3 eV and 4.4 at 9.7 eV.", "The onsets share the error of HSE06's gap. In our tests on crystals other than halides to which it gave 4 to 6 eV, HSE06 missed 14 measured band gaps by 0.4 eV on average, nearly always too narrow, and 28 edges of absorption by as much, either way."]}, "run_times": {"this_property": ["HSE06 single point (80 atoms, 2×2×2 k-mesh): 33 s on 32 vCPUs (AMD EPYC).", "r²SCAN single point with independent-particle optics (80 atoms, 3×3×3 k-mesh, 620 bands, k·p interpolation between the k-points): 93 s on 16 vCPUs (AMD EPYC).", "r²SCAN single point with independent-particle optics (80 atoms, 3×3×3 k-mesh, 1 k-point for the optics, 179 empty bands): 42 s on 16 vCPUs (AMD EPYC).", "Together these used 54 vCPU-minutes."]}}